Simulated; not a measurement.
{"material": "amorphous SiO₂/largely crystalline HfO₂ with an oxide layer of 50% Mo and 50% Ta", "family": "dipole layers between amorphous silica and largely crystalline hafnia", "design": {"dopant": "Mo", "codopant": "Ta", "share": 50}, "added_cations_1e14_per_cm2": {"Mo": 3.63, "Ta": 3.63}, "method": "Learned potentials made this structure. NEP89 quenched the two films, and PET-MAD relaxed them, and then, with every mass set to 25 u, melted the middle of the stack at 5000 K, held it at 3200 K for 4.5 ps, cooled it to 1400 K in 9 ps and then to 100 K, and relaxed it. r²SCAN at 500 eV (PAW, Γ point, dipole correction) then relaxed it for up to 12 steps, towards 0.12 eV/Å. Atoms tagged 0 stayed where the potentials put them, and those tagged 2 moved as one body. The undoped stacks' and crystalline oxides' values were calculated beforehand in the DFT code, with the same PAW files. A threshold shift is the vacuum step of a blank, which is the same stack with a layer of HfO₂, less this stack's.", "check_against_measurements": "This method missed its check: for six elements, differences between mean shifts were 0.32 V off, where 0.25 was allowed and predicting no change gives 0.44. That supports a large change's direction, and not its size. The other quantities are unchecked. No measured shift was compared for Mo.", "limits": "There is no silicon channel, gate metal or fixed charge, and the layer was put at the interface by hand. The potentials have no explicit long-range electrostatics. PET-MAD's energies favour large dipoles more than r²SCAN's do, so it probably exaggerates differences between layers. The slab's free faces can set its gap. The melt's height is fixed by an assumed volume for each oxide, which the added thickness mostly repeats.", "note": "This is one small glass. Its step scatters from glass to glass by 0.6 to 1.2 V, depending on the layer, so only the mean of many is a prediction. A state's shares are as the DFT code divides it among the atoms, and another division would give other shares.", "zero_of_the_shifts": "The blank only adds HfO₂ to HfO₂, which should shift nothing, yet its vacuum step lies 0.26 ± 0.05 V from that of the stack with no layer, for an unknown cause. So the zero of these shifts is unsure by about that much, and those from the blank were mostly more negative than the measured ones.", "threshold_shift_of_all_cells_V": {"mean": -0.344, "standard_error": 0.074, "cells": 125, "mean_from_the_stack_with_no_layer": -0.078}, "r2SCAN": {"vacuum_step_hafnia_less_silica_eV": -0.415, "slab_gap_eV": 2.528, "highest_filled_state_shares": {"O": 0.94, "Si": 0.0, "Hf": 0.05, "Ta": 0.0, "Mo": 0.0}, "lowest_empty_state_shares": {"O": 0.41, "Si": 0.01, "Hf": 0.02, "Ta": 0.02, "Mo": 0.54}, "threshold_shift_V": -1.425, "largest_force_left_eV_per_angstrom": 0.098, "dopants": {"Mo": {"effective_coordination_number": 3.98, "oxygen_bond_angstrom": 1.788, "share_of_its_oxygens_on_Si": 0.18, "share_of_its_oxygens_on_Hf": 0.47}, "Ta": {"effective_coordination_number": 4.97, "oxygen_bond_angstrom": 1.934, "share_of_its_oxygens_on_Si": 0.1, "share_of_its_oxygens_on_Hf": 0.76}}, "Si_O_Si_bridges": 45, "oxygens_on_one_Si": 6, "O_O_bonds": 0}, "structure_from_the_learned_potentials": {"cell_angstrom": [10.5, 10.5, 31.0], "elements": "O Si O Si O O Si Si O Si O Si O O O O Si O O O O Si Si O O O Si O O O O O Si O O O O Si O O O O Si O O Si Si Si O O O Si O O Si O O O O O O Si Si O O O O O Si Si Si Si O Hf O O Hf O O O Hf Hf O O O Hf O Hf O Hf O O Hf O O O O Hf O O O O O Hf Hf O O Hf Hf O O Hf Hf O Hf O O Hf O O O O O O O O Hf O Hf O Hf O O O O O O Hf O O O Hf Hf Hf O O O O O O O Ta O O O O O O O O O Mo Ta Mo Mo O Mo O O Ta O Ta O O", "tags": "001110000111110001010111100110010101011101101011111100110110000000000011112222222112121111212222121111112121222222222121111222211122121211112111111111111111111111111111111111", "positions_angstrom": [[10.264, 2.8, 5.682], [2.263, 7.018, 7.227], [3.296, 9.092, 13.196], [7.221, 10.453, 12.338], [3.927, 6.985, 11.02], [3.798, 2.827, 8.472], [10.419, 5.594, 7.722], [8.931, 3.667, 6.191], [3.517, 6.931, 6.224], [4.936, 5.696, 11.055], [4.326, 9.911, 10.932], [3.772, 2.892, 10.08], [4.946, 3.11, 13.798], [3.337, 3.481, 17.554], [2.628, 7.058, 8.807], [5.298, 7.05, 8.048], [6.586, 6.3, 8.64], [8.364, 1.1, 12.356], [7.691, 7.498, 8.705], [5.291, 5.513, 12.582], [1.378, 5.684, 7.044], [9.704, 1.492, 11.516], [4.193, 10.277, 12.53], [4.947, 1.747, 10.35], [0.164, 0.266, 11.088], [4.754, 1.205, 6.53], [3.985, 2.627, 6.867], [6.881, 10.328, 10.763], [0.245, 2.18, 12.518], [5.816, 10.239, 8.501], [1.142, 0.468, 6.313], [2.57, 7.094, 14.991], [9.658, 3.0, 8.753], [0.467, 7.116, 12.891], [2.437, 2.69, 6.319], [9.279, 6.431, 10.9], [10.167, 6.987, 8.499], [5.5, 4.634, 13.916], [2.401, 3.466, 13.379], [5.748, 10.477, 13.076], [7.506, 3.908, 5.405], [1.708, 8.636, 10.83], [5.465, 0.206, 10.05], [3.308, 9.922, 7.623], [9.265, 2.374, 10.196], [5.055, 7.336, 6.46], [0.5, 9.536, 10.155], [9.073, 7.413, 9.594], [6.281, 5.908, 10.172], [3.446, 1.147, 12.902], [9.529, 8.863, 10.077], [0.172, 6.043, 11.684], [1.452, 8.335, 6.719], [1.031, 9.946, 8.719], [2.485, 7.264, 10.358], [2.287, 2.825, 10.818], [5.306, 8.948, 6.237], [1.467, 6.098, 10.733], [4.272, 4.356, 10.49], [5.923, 6.235, 5.595], [10.247, 4.506, 8.905], [1.723, 9.815, 7.298], [6.281, 4.722, 6.166], [6.855, 5.044, 7.656], [4.933, 3.802, 6.238], [8.547, 2.899, 7.574], [9.44, 5.187, 6.501], [0.447, 2.175, 8.168], [0.943, 2.064, 6.598], [4.836, 10.209, 7.195], [1.37, 3.278, 12.157], [3.492, 2.397, 13.96], [0.859, 7.673, 20.943], [4.331, 7.064, 16.013], [0.67, 6.396, 25.532], [0.665, 8.838, 25.593], [9.419, 2.45, 25.17], [2.416, 6.445, 23.573], [4.165, 6.395, 25.53], [2.417, 1.198, 23.589], [2.416, 7.691, 25.162], [1.186, 6.958, 18.814], [1.637, 0.298, 17.165], [9.416, 9.17, 23.78], [4.322, 6.378, 17.797], [5.918, 2.45, 25.171], [4.439, 7.455, 21.457], [4.713, 2.681, 18.883], [7.005, 10.462, 15.785], [9.956, 9.227, 20.648], [5.913, 6.449, 23.572], [8.852, 8.441, 15.915], [0.669, 5.032, 24.055], [2.416, 3.916, 23.774], [7.667, 8.838, 25.595], [0.667, 3.594, 25.589], [6.832, 9.476, 21.373], [9.416, 7.694, 25.163], [4.076, 4.935, 22.012], [8.656, 7.817, 21.246], [0.994, 5.449, 17.585], [9.91, 5.979, 19.368], [1.017, 2.469, 21.702], [10.313, 4.122, 18.424], [4.167, 10.284, 24.071], [0.804, 10.158, 22.002], [9.419, 6.446, 23.576], [2.444, 4.208, 21.36], [7.668, 10.286, 24.073], [5.918, 3.92, 23.776], [7.668, 1.152, 25.548], [2.417, 2.447, 25.171], [0.667, 10.284, 24.072], [9.42, 3.916, 23.772], [7.67, 5.032, 24.052], [0.67, 1.15, 25.548], [4.165, 8.836, 25.591], [9.611, 2.242, 21.62], [4.168, 1.15, 25.546], [3.813, 10.186, 21.959], [3.076, 7.917, 19.384], [2.469, 5.549, 19.891], [9.336, 3.768, 20.426], [5.918, 9.174, 23.784], [7.67, 3.595, 25.586], [5.917, 1.202, 23.589], [5.916, 7.692, 25.162], [7.766, 2.483, 15.297], [9.487, 5.9, 21.291], [3.372, 2.544, 20.572], [4.166, 5.032, 24.054], [2.416, 9.17, 23.78], [7.618, 5.518, 21.954], [9.418, 1.196, 23.59], [7.242, 5.48, 16.713], [7.665, 6.397, 25.526], [2.145, 10.067, 19.937], [2.396, 0.987, 21.34], [0.673, 5.069, 22.008], [6.248, 6.897, 19.835], [4.166, 3.593, 25.587], [6.573, 7.346, 21.687], [0.071, 9.513, 16.86], [2.728, 8.495, 21.362], [6.234, 2.211, 17.698], [4.918, 9.632, 19.253], [4.184, 9.017, 16.706], [3.121, 1.89, 15.43], [8.757, 3.347, 17.404], [9.582, 5.179, 15.303], [0.308, 4.522, 12.132], [3.132, 9.666, 18.088], [1.112, 2.636, 18.743], [7.478, 10.456, 18.557], [6.146, 7.821, 15.172], [3.641, 1.04, 18.197], [7.118, 4.661, 14.077], [1.717, 8.336, 17.368], [5.939, 1.567, 20.303], [0.839, 3.023, 16.227], [9.453, 0.622, 16.933], [2.101, 2.262, 17.083], [1.73, 8.19, 13.834], [7.455, 8.974, 15.028], [6.35, 10.409, 19.896], [4.772, 5.378, 15.114], [8.097, 4.454, 15.662], [7.908, 9.223, 13.227], [0.716, 9.281, 14.85], [4.463, 6.234, 19.66], [5.083, 4.495, 19.55], [7.853, 1.651, 16.93], [9.146, 0.623, 20.687], [10.161, 8.759, 18.735]]}, "structure_after_r2SCAN": {"cell_angstrom": [10.5, 10.5, 31.0], "elements": "O Si O Si O O Si Si O Si O Si O O O O Si O O O O Si Si O O O Si O O O O O Si O O O O Si O O O O Si O O Si Si Si O O O Si O O Si O O O O O O Si Si O O O O O Si Si Si Si O Hf O O Hf O O O Hf Hf O O O Hf O Hf O Hf O O Hf O O O O Hf O O O O O Hf Hf O O Hf Hf O O Hf Hf O Hf O O Hf O O O O O O O O Hf O Hf O Hf O O O O O O Hf O O O Hf Hf Hf O O O O O O O Ta O O O O O O O O O Mo Ta Mo Mo O Mo O O Ta O Ta O O", "tags": "001110000111110001010111100110010101011101101011111100110110000000000011112222222112121111212222121111112121222222222121111222211122121211112111111111111111111111111111111111", "positions_angstrom": [[10.264, 2.8, 5.682], [2.263, 7.018, 7.227], [3.45, 9.015, 13.202], [7.307, 10.426, 12.342], [3.92, 6.912, 11.055], [3.798, 2.827, 8.472], [10.419, 5.594, 7.722], [8.931, 3.667, 6.191], [3.517, 6.931, 6.224], [4.974, 5.653, 11.095], [4.408, 9.871, 10.938], [3.803, 2.861, 10.086], [5.045, 3.067, 13.751], [3.682, 3.337, 17.555], [2.628, 7.058, 8.807], [5.298, 7.05, 8.048], [6.586, 6.3, 8.64], [8.402, 1.116, 12.36], [7.691, 7.498, 8.705], [5.412, 5.479, 12.604], [1.378, 5.684, 7.044], [9.741, 1.502, 11.523], [4.292, 10.231, 12.539], [4.983, 1.722, 10.33], [0.181, 0.274, 11.068], [4.754, 1.205, 6.53], [3.985, 2.627, 6.867], [6.949, 10.317, 10.759], [0.294, 2.154, 12.54], [5.816, 10.239, 8.501], [1.142, 0.468, 6.313], [2.809, 6.956, 14.97], [9.658, 3.0, 8.753], [0.577, 7.061, 12.914], [2.437, 2.69, 6.319], [9.307, 6.417, 10.922], [10.167, 6.987, 8.499], [5.688, 4.553, 13.91], [2.478, 3.408, 13.385], [5.842, 10.437, 13.078], [7.506, 3.908, 5.405], [1.742, 8.629, 10.826], [5.523, 0.191, 10.059], [3.308, 9.922, 7.623], [9.287, 2.385, 10.204], [5.055, 7.336, 6.46], [0.523, 9.526, 10.164], [9.081, 7.398, 9.61], [6.281, 5.902, 10.166], [3.533, 1.099, 12.884], [9.556, 8.842, 10.096], [0.211, 6.02, 11.703], [1.452, 8.335, 6.719], [1.031, 9.946, 8.719], [2.497, 7.24, 10.362], [2.321, 2.785, 10.824], [5.306, 8.948, 6.237], [1.456, 6.085, 10.689], [4.316, 4.308, 10.538], [5.923, 6.235, 5.595], [10.247, 4.506, 8.905], [1.723, 9.815, 7.298], [6.281, 4.722, 6.166], [6.855, 5.044, 7.656], [4.933, 3.802, 6.238], [8.547, 2.899, 7.574], [9.44, 5.187, 6.501], [0.447, 2.175, 8.168], [0.943, 2.064, 6.598], [4.836, 10.209, 7.195], [1.428, 3.243, 12.177], [3.597, 2.351, 13.942], [1.267, 7.515, 20.987], [4.592, 7.002, 16.008], [1.153, 6.236, 25.59], [1.148, 8.678, 25.651], [9.903, 2.29, 25.229], [2.899, 6.286, 23.631], [4.649, 6.235, 25.588], [2.9, 1.038, 23.647], [2.899, 7.532, 25.22], [1.588, 6.807, 18.876], [1.938, 0.167, 17.245], [9.9, 9.01, 23.838], [4.76, 6.362, 17.796], [6.402, 2.29, 25.229], [4.865, 7.309, 21.466], [5.061, 2.552, 18.9], [7.28, 10.365, 15.816], [10.376, 9.097, 20.747], [6.397, 6.29, 23.63], [9.144, 8.363, 15.888], [1.152, 4.873, 24.113], [2.9, 3.756, 23.832], [8.151, 8.678, 25.653], [1.151, 3.435, 25.648], [7.212, 9.304, 21.326], [9.9, 7.534, 25.222], [4.546, 4.759, 22.071], [9.085, 7.679, 21.336], [1.421, 5.315, 17.638], [10.31, 5.842, 19.394], [1.466, 2.306, 21.804], [10.694, 3.981, 18.418], [4.65, 10.125, 24.129], [1.314, 9.947, 22.066], [9.903, 6.286, 23.634], [2.909, 4.077, 21.409], [8.152, 10.126, 24.132], [6.402, 3.761, 23.834], [8.152, 0.993, 25.606], [2.901, 2.288, 25.229], [1.15, 10.125, 24.13], [9.904, 3.756, 23.83], [8.154, 4.872, 24.111], [1.154, 0.991, 25.606], [4.648, 8.676, 25.65], [10.064, 2.163, 21.715], [4.652, 0.99, 25.605], [4.268, 10.023, 21.997], [3.468, 7.802, 19.422], [2.914, 5.442, 19.955], [9.799, 3.623, 20.444], [6.402, 9.014, 23.842], [8.154, 3.435, 25.644], [6.401, 1.042, 23.647], [6.4, 7.532, 25.22], [8.061, 2.32, 15.296], [9.949, 5.766, 21.334], [3.779, 2.405, 20.604], [4.65, 4.872, 24.112], [2.899, 9.011, 23.838], [8.096, 5.36, 22.009], [9.901, 1.037, 23.648], [7.621, 5.348, 16.635], [8.149, 6.238, 25.584], [2.564, 9.949, 19.986], [2.846, 0.837, 21.409], [1.123, 4.908, 22.061], [6.706, 6.7, 19.884], [4.65, 3.433, 25.645], [7.013, 7.178, 21.727], [0.374, 9.376, 16.942], [3.142, 8.355, 21.418], [6.576, 2.092, 17.722], [5.321, 9.47, 19.149], [4.442, 8.964, 16.636], [3.274, 1.814, 15.412], [9.072, 3.234, 17.412], [9.88, 4.939, 15.139], [0.378, 4.493, 12.132], [3.468, 9.544, 18.112], [1.507, 2.519, 18.845], [7.894, 10.426, 18.589], [6.418, 7.726, 15.201], [3.963, 0.927, 18.217], [7.306, 4.485, 14.024], [2.048, 8.196, 17.422], [6.242, 1.384, 20.322], [1.084, 2.952, 16.418], [9.793, 0.505, 16.925], [2.409, 2.136, 17.156], [1.928, 8.062, 13.858], [7.721, 8.892, 15.034], [6.712, 10.256, 19.878], [5.045, 5.289, 15.161], [8.384, 4.276, 15.563], [8.048, 9.214, 13.207], [1.006, 9.158, 14.934], [4.89, 6.152, 19.656], [5.414, 4.381, 19.522], [8.205, 1.543, 16.968], [9.617, 0.499, 20.846], [10.51, 8.66, 18.823]]}, "run_times": ["melt and quench of 2 cells with the learned potential PET-MAD, 64 runs (174 atoms): 3,138 to 5,772 s each on 4 vCPUs (AMD EPYC, Intel Xeon).", "r²SCAN relaxation, 128 runs (174 atoms): 139 to 947 s each on 16 vCPUs (AMD EPYC, Intel Xeon).", "HSE06 single point, 4 runs (174 atoms): 534 to 1,585 s each on 16 vCPUs (AMD EPYC, Intel Xeon)."]}